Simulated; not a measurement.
{"formula": "Li2BeSiO4", "space_group": "C222_1", "property": "electric field gradients and quadrupole couplings", "method": {"name": "r²SCAN", "program": "dft", "known_error": "In our tests on 74 crystals, 83 quadrupole couplings of various elements lay typically 10% from the measured ones, and within 25% four times in five, though small ones can be far off."}, "notes": ["The gradients are for atoms at rest. Vzz is the tensor's principal value of largest size. A coupling is the size of eQVzz/h, for the isotope's tabulated quadrupole moment Q (Stone, IAEA, INDC(NDS)-0833, 2021). A site's number counts its element's sites in the structure's order.", "The remaining notes are on the crystal's structure and ground state.", "A real form can lie above another if it is made at high pressure or temperature. DFT can also misrank two forms, as r²SCAN puts rutile above anatase, and hcp Co above bcc.", "The gap in r²SCAN is typically 20 to 30% too narrow, by our tests."], "values": {"sites": {"Li1": {"Vzz_1e21_V_per_m2": -0.109, "asymmetry": 0.62, "Vzz_axis": "at 28° to its shortest bond (to O)", "isotope": "7Li", "quadrupole_coupling_size_MHz": 0.106, "highest_NQR_line_MHz": 0.056}, "Li2": {"Vzz_1e21_V_per_m2": -0.178, "asymmetry": 0.29, "Vzz_axis": "at 25° to its shortest bond (to O)", "isotope": "7Li", "quadrupole_coupling_size_MHz": 0.173, "highest_NQR_line_MHz": 0.087}, "Be": {"Vzz_1e21_V_per_m2": 0.075, "asymmetry": 0.59, "isotope": "9Be", "quadrupole_coupling_size_MHz": 0.096, "highest_NQR_line_MHz": 0.051}, "Si": {"Vzz_1e21_V_per_m2": 0.78, "asymmetry": 0.55}, "O1": {"Vzz_1e21_V_per_m2": 5.28, "asymmetry": 0.3, "isotope": "17O", "quadrupole_coupling_size_MHz": 3.27, "highest_NQR_line_MHz": 0.964}, "O2": {"Vzz_1e21_V_per_m2": 5.08, "asymmetry": 0.41, "isotope": "17O", "quadrupole_coupling_size_MHz": 3.15, "highest_NQR_line_MHz": 0.915}}}, "structure": {"cell": {"a": 6.842, "b": 6.903, "c": 6.091}, "sites": [["Li", "4a", 0.1819, 0, 0], ["Li", "4b", 0, 0.3035, 0.25], ["Be", "4a", 0.8193, 0, 0], ["Si", "4b", 0, 0.68, 0.25], ["O", "8c", 0.0307, 0.1861, 0.5332], ["O", "8c", 0.1868, 0.466, 0.7808]], "relaxed_in": "r²SCAN", "starting_structure": "a calculated one from the Materials Project"}, "ground_state": {"method": "r²SCAN", "program": "dft", "energy_above_hull_meV_per_atom": 7, "magnetic_order": "none"}, "notes_on_the_results": {"notes": ["The remaining notes are on the crystal's structure and ground state.", "The crystal lies 7 meV per atom above another structure of this formula, one from the Materials Project in space group Pc."]}, "run_times": {"this_property": ["r²SCAN single point with electric field gradients (16 atoms, 256 k-points): 8 s on 4 vCPUs (AMD EPYC)."]}}